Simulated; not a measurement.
{"formula": "K5Y2Si4O13F", "space_group": "P2_1/m", "property": "point defect", "of": {"defect": "O on F's site"}, "method": {"name": "r²SCAN supercell at one k-point, searched from several starting structures in PBEsol, corrected for its size, and set against HSE06's band edges", "program": "VASP 6.6.1, with our DFT code for the band edges and the permittivity, and pydefect 0.10.1 for the correction"}, "notes": ["Charges from +1 to −1 were calculated, in a supercell of 100 atoms whose images lie 9.2 Å apart. There, at one mean-value k-point, away from Γ, VASP relaxed nine defect structures with PBEsol, and then, with r²SCAN, the best at each charge that the defect held. A relaxation stops, often at its first step in the second functional, once it is predicted to gain under 4 meV more in the first or 8 meV in the second, and that gain is counted. One that runs out of steps may have up to 50 meV left. The size correction (after Kumagai and Oba) uses a static permittivity of 8.1 to 11.4 by axis.", "The remaining notes are on the crystal's structure and ground state.", "The gap in r²SCAN is typically 20 to 30% too narrow, by our tests."], "caution": "Some of these results are doubtful; see the notes after them.", "values": {"host_band_gap_eV": 6.17, "stable_charges": [0, -1], "further_charges_may_be_stable": true, "transition_levels": [{"charges": "0/-1", "above_valence_band_eV": 1.65, "below_conduction_band_eV": 4.52}], "formation_energy_with_fermi_level_at_valence_band_top_eV": {"0": 1.71, "-1": 3.36}, "formation_energy_with_fermi_level_in_mid_gap_eV": 0.27, "growth_for_these_energies": {"favours_the_defect": "most", "chemical_potentials_from_elements_at_0_K_eV": {"O": -1.1, "F": -3.43}, "in_equilibrium_with": ["O₂ gas at 1000 K and 1 bar", "solid Y₂SiO₅ from the Materials Project", "solid K₃YSi₂O₇ (structure by analogy)", "solid K₉Y₃Si₁₂O₃₂F₂ from the Materials Project"]}, "opposite_growth": {"chemical_potentials_from_elements_at_0_K_eV": {"O": -4.67, "F": -5.07}, "in_equilibrium_with": ["elemental Si", "solid K₂YF₅ from the Materials Project", "solid K₃YSi₂O₇ (structure by analogy)", "solid K₉Y₃Si₁₂O₃₂F₂ from the Materials Project"], "adds_to_formation_energy_eV": 1.93}, "unpaired_electrons": {"0": 1, "-1": 0}, "capture_of_a_carrier": {"charge_before": 0, "captures": "electron", "zero_phonon_line_eV": 4.52, "relaxation_energy_eV": 1.41, "mean_phonon_energy_meV": 49, "huang_rhys_factor": 28.9, "classical_barrier_to_nonradiative_capture_eV": 1.73, "emission_peak_if_radiative_eV": 3.12, "emission_width_at_300_K_eV": 0.72}}, "structure": {"cell": {"a": 7.145, "b": 5.779, "c": 17.972, "beta": 92.45}, "sites": [["K", "2e", 0.0246, 0.25, 0.2502], ["K", "2e", 0.2932, 0.25, 0.6838], ["K", "2e", 0.2984, 0.25, 0.4949], ["K", "2e", 0.6284, 0.25, 0.8049], ["K", "2e", 0.7687, 0.25, 0.0107], ["Y", "2e", 0.0944, 0.25, 0.8691], ["Y", "2e", 0.8303, 0.25, 0.6099], ["Si", "2e", 0.2129, 0.25, 0.0766], ["Si", "2e", 0.4615, 0.25, 0.3261], ["Si", "2e", 0.5836, 0.25, 0.168], ["Si", "2e", 0.8362, 0.25, 0.4166], ["O", "2e", 0.1806, 0.25, 0.9865], ["O", "2e", 0.431, 0.25, 0.2343], ["O", "2e", 0.446, 0.25, 0.0917], ["O", "2e", 0.6891, 0.25, 0.3413], ["O", "2e", 0.7195, 0.25, 0.4921], ["O", "4f", 0.0441, 0.5161, 0.5929], ["O", "4f", 0.1268, 0.0179, 0.1126], ["O", "4f", 0.2931, 0.5173, 0.8283], ["O", "4f", 0.3739, 0.0146, 0.3558], ["F", "2e", 0.9592, 0.25, 0.742]], "relaxed_in": "r²SCAN", "starting_structure": "a calculated one from the Materials Project"}, "ground_state": {"method": "r²SCAN", "program": "our DFT code", "energy_above_hull_meV_per_atom": 0, "magnetic_order": "none"}, "notes_on_the_results": {"notes": ["Aligned by the mean electrostatic potential, HSE06's valence-band top lies 0.78 eV below r²SCAN's, and its conduction-band bottom 0.21 eV above r²SCAN's, whose gap is 5.18 eV with the supercell's settings. Unless it is said below, a deep level stays put while those edges move, so its depth changes by that edge's shift.", "At a charge of −1, it has 2 Y at 2.23 Å and 4 K at 2.66 to 2.85 Å, where F had 2 Y at 2.44 to 2.51 Å and 4 K at 2.65 to 2.90 Å. At a charge of 0, with one unpaired electron and 85% of the atoms' spin on one O, it has 2 Y at 2.48 Å and 4 K at 2.71 to 2.93 Å, where F had 2 Y at 2.44 to 2.51 Å and 4 K at 2.65 to 2.90 Å.", "At a charge of 0 the defect can capture an electron from the conduction-band bottom, which frees 4.52 eV. The atoms then move, by 4.0 amu^½ Å in mass-weighted distance, and give 1.41 eV to phonons, so the emission peaks at 3.12 eV. Of that relaxation, 0.35 eV is the correction for the cell's size, mostly for the ions' polarisation beyond it. The motion and its forces are only those within the cell. By the forces that set off that motion, the phonons' mean energy is 49 meV, and so the Huang–Rhys factor is 29. That makes the band 0.62 eV wide at half its height in the cold, and 0.72 eV at 300 K. The two states' parabolas cross 1.7 eV up, which is the classical barrier to capture without light. Any error in HSE06's gap passes into these energies. Stiff modes rule the phonons' mean energy, so the Huang–Rhys factor is a lower bound. In our tests in GaN, this method's emission peaks were 0.15 to 0.9 eV too low.", "A second hole may bond this O to a neighbouring anion, and the search began from few such forms, if any. In our runs most acceptors of this kind with so deep a level also had a stable positive charge, so one may have been missed here, with its level.", "With the Fermi level at the valence-band top, the formation energy is 3.11 eV at a charge of +1. By these runs that charge is never stable, and in a larger cell the defect may not keep it.", "F₂ and O₂ are taken as no richer than at 1000 K and 1 bar, and all else is at 0 K. With the Fermi level less than 2.82 eV below the conduction-band bottom its energy is below zero, so it would form until it had pushed the Fermi level back.", "Only the nearest neighbours are listed, so longer bonds may be left out. HSE06 often makes so wide a gap too narrow, by a few tenths of an eV or, in the widest, by over 2 eV, so levels may lie further from one edge or both than is given, and one just inside the true gap may be missed. The edges' error also passes into the formation energies of charged states, and of those with a shallow or localised carrier."], "on_the_method": {"known_error": "This sort of defect wasn't checked systematically, but donors' levels deeper than 0.1 eV were 0.4 eV from measured ones on average, and anion vacancies' 0.6 eV; formation energies were 0.5 eV off for Schottky and Frenkel pairs, nearly all in halides, and a like calculation of neutral oxygen vacancies was 0.8 eV off."}}, "run_times": {"this_property": ["Our DFT code, r²SCAN single point (50 atoms, 12 k-points): 25 s on 4 vCPUs (AMD EPYC).", "Our DFT code, HSE06 single point (50 atoms, 8 k-points): 61 s on 32 vCPUs (AMD EPYC).", "Our DFT code, r²SCAN single point with band energies (50 atoms, 24 k-points, bands at 4 k-points): 12 s on 16 vCPUs (AMD EPYC).", "Our DFT code, r²SCAN DFPT Γ-point phonons, permittivity and Born charges with their ground state (50 atoms, 12 k-points, further k-points of its own for the field's response): 2.6 min on 16 vCPUs (AMD EPYC).", "pydefect, finite-size charge corrections, 11 runs: 2 to 3 s each on 4 vCPUs (Intel Xeon), summing to 26 s.", "Its runs, timed or not, include those on the perfect crystal, and any on an element, but not those behind its hull of competing phases."]}}